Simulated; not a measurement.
{"formula": "In3SiF7", "space_group": "Cm", "property": "Seebeck coefficient against doping and temperature", "of": {"carriers": "electrons"}, "method": {"name": "Boltzmann equation at a constant relaxation time, on r²SCAN's bands with spin–orbit coupling and without rVV10", "program": "The DFT code and BoltzTraP2 26.3.1", "known_error": "In our only tests with gaps over 1 eV in r²SCAN, on three oxides and TiCoSb, whose gaps reach 2.2 eV, it fell short of all 14 measured coefficients, typically by a third."}, "notes": ["BoltzTraP2 interpolated the bands from 579 k-points that symmetry leaves distinct, and misses further points near the edges by about 1 meV.", "Each mass is that of one parabolic band with as many electrons and the same conductivity or Seebeck coefficient.", "The values without an axis are for grains of all orientations side by side. In so low a symmetry the axes are the conductivity's principal ones, which are found anew at each doping and temperature.", "While one sign of carrier conducts, the coefficient depends on how the relaxation time changes with energy, and not on its length. The second set of values has scattering in proportion to the density of states, which in doped crystals missed measurements by more, nearly always falling short, and sometimes had the wrong sign.", "The highest power factor is sought among the dopings of 10¹⁷ to 10²¹ per cm³ that give the coefficient the carriers' own sign, and leave the Fermi level within 0.5 eV of the gap.", "Doping only moves the Fermi level in the static crystal's bands, which is crude at 10²¹ per cm³. Phonon drag and polarons are left out, and whether the crystal can be so doped or so heated isn't calculated.", "The remaining notes are on the crystal's structure and ground state.", "The gap of a halide in r²SCAN+rVV10 is typically 25 to 35% too narrow, by our tests."], "values": {"net_doping_per_cm3": [1e+18, 1e+19, 1e+20, 1e+21], "seebeck_coefficient_microvolt_per_K": {"300 K": [-527, -330, -146, -37], "600 K": [-612, -414, -221, -72], "900 K": [-663, -465, -270, -103]}, "seebeck_coefficient_with_scattering_by_density_of_states_microvolt_per_K": {"300 K": [-479, -285, -116, -24], "600 K": [-568, -371, -181, -47], "900 K": [-618, -420, -227, -73]}, "seebeck_coefficient_by_axis_microvolt_per_K": {"best conducting": {"300 K": [-528, -331, -144, -44], "600 K": [-622, -425, -233, -81], "900 K": [-676, -478, -284, -111]}, "second": {"300 K": [-531, -335, -152, -32], "600 K": [-606, -408, -214, -65], "900 K": [-655, -457, -262, -98]}, "third": {"300 K": [-508, -312, -135, -13], "600 K": [-589, -392, -199, -38], "900 K": [-631, -433, -237, -66]}}, "conductivity_over_relaxation_time_1e18_per_ohm_m_s": {"300 K": [0.032, 0.32, 3.1, 25], "600 K": [0.03, 0.3, 2.9, 25], "900 K": [0.028, 0.28, 2.7, 24]}, "conductivity_over_relaxation_time_by_axis_1e18_per_ohm_m_s": {"best conducting": {"300 K": [0.044, 0.44, 4.2, 40], "600 K": [0.04, 0.4, 3.9, 40], "900 K": [0.039, 0.39, 3.9, 39]}, "second": {"300 K": [0.041, 0.41, 4.0, 30], "600 K": [0.04, 0.4, 3.8, 29], "900 K": [0.036, 0.36, 3.5, 29]}, "third": {"300 K": [0.013, 0.12, 1.1, 5.5], "600 K": [0.01, 0.1, 0.93, 5.3], "900 K": [0.0083, 0.083, 0.79, 5.0]}}, "fermi_level_above_the_conduction_band_bottom_eV": {"300 K": [-0.09, -0.03, 0.05, 0.26], "600 K": [-0.24, -0.12, 0.01, 0.25], "900 K": [-0.41, -0.23, -0.04, 0.24]}, "conductivity_mass_in_electron_masses": {"300 K": [0.87, 0.87, 0.91, 1.1], "600 K": [0.95, 0.95, 0.97, 1.1], "900 K": [1.0, 1.0, 1.0, 1.2]}, "seebeck_mass_in_electron_masses": {"300 K": [1.3, 1.3, 1.3, 1.2], "600 K": [1.2, 1.2, 1.2, 1.2], "900 K": [1.2, 1.2, 1.2, 1.2]}, "highest_power_factor_over_relaxation_time_1e10_W_per_m_K2_s": {"300 K": 6.6, "600 K": 16, "900 K": 28}, "doping_at_that_power_factor_per_cm3": {"300 K": 9e+19, "600 K": 3e+20, "900 K": 5e+20}, "seebeck_coefficient_at_that_power_factor_microvolt_per_K": {"300 K": -152, "600 K": -149, "900 K": -146}, "gap_of_these_bands_eV": 2.14}, "structure": {"cell": {"a": 7.763, "b": 7.684, "c": 6.874, "beta": 116.73}, "sites": [["In", "2a", 0, 0, 0], ["In", "4b", 0.0281, 0.2422, 0.5516], ["Si", "2a", 0.5291, 0, 0.1073], ["F", "2a", 0.0543, 0, 0.3566], ["F", "2a", 0.3946, 0, 0.2496], ["F", "2a", 0.6687, 0, 0.9796], ["F", "4b", 0.1719, 0.3427, 0.2835], ["F", "4b", 0.3864, 0.1563, 0.9444]], "relaxed_in": "r²SCAN+rVV10", "starting_structure": "a calculated one from the Alexandria database"}, "ground_state": {"method": "r²SCAN+rVV10", "program": "dft", "energy_above_hull_meV_per_atom": 32, "magnetic_order": "none"}, "notes_on_the_results": {"notes": ["The bands have a gap of 2.14 eV, against a gap of 2.16 eV without spin–orbit coupling.", "Within 0.3 eV of their bottom, the conduction bands have minima at a point near k = (0.97, 0, −0.33) (2 valleys). Here k is in the reciprocal axes of the conventional cell. Valleys with a barrier of under 15 meV between them count as one."]}, "run_times": {"this_property": ["r²SCAN single point, 2 runs (11 atoms): 8 s (45 k-points) and 19 s (210 k-points) on 4 vCPUs (AMD EPYC).", "r²SCAN single point with band energies (11 atoms, 45 k-points, bands at 110 k-points): 8 s on 16 vCPUs (AMD EPYC).", "r²SCAN single point with band energies, 2 runs (11 atoms, 45 k-points): 14 s (bands at 30 k-points) and 17 s (bands at 50 k-points) on 4 vCPUs (AMD EPYC).", "r²SCAN+SOC single point with band energies, 3 runs (11 atoms, 45 k-points): from 29 s (bands at 64 k-points) to 1.7 min (bands at 293 k-points) on 16 vCPUs, summing to 3.2 min.", "BoltzTraP2, band interpolation and Boltzmann transport (11 atoms, 8 bands, 579 irreducible k-points): 8 s on 4 vCPUs (AMD EPYC).", "BoltzTraP2, band interpolation and search for valleys (11 atoms, 8 bands, 579 irreducible k-points): 4 s on 4 vCPUs (AMD EPYC).", "Together these used 58 vCPU-minutes."]}}